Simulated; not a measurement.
{"formula": "BaMg(CO3)2", "space_group": "R-3c", "property": "point defect", "of": {"defect": "Tb on Ba's site"}, "method": {"name": "HSE06 supercell at one k-point, with the atoms held where r²SCAN left them after a search in PBEsol, and corrected for its size, with the 4f electrons of Tb held in the core, as many as Tb³⁺ has", "program": "VASP 6.6.1, with our DFT code for the band gap and the permittivities, and pydefect 0.10.1 for the correction", "known_error": "This sort of defect wasn't checked systematically, but donors' levels deeper than 0.1 eV were 0.3 eV from measured ones on average, and anion vacancies' 0.5 eV; any level at which the 4f shell of Tb gains or loses an electron is missing, and so is any charge that needs one."}, "notes": ["Charges from +1 to −3 were calculated, in a supercell of 80 atoms whose images lie 10.0 Å apart. There, at one mean-value k-point, away from Γ, VASP relaxed 21 defect structures with PBEsol, and then, with r²SCAN, the best at each charge that the defect held. A relaxation stops, often at its first step in the second functional, once it is predicted to gain under 4 meV more in the first or 8 meV in the second, and that gain is counted. One that runs out of steps may have up to 50 meV left. The size correction (after Kumagai and Oba) uses a static permittivity of 8.6 to 13.8 by axis.", "The 4f electrons of Tb are held in the core, so any band edge, level or trapping that they would bring is left out.", "The remaining notes are on the crystal's structure and ground state.", "The gap in r²SCAN is typically 20 to 30% too narrow, by our tests."], "caution": "Some of these results are doubtful; see the notes after them.", "structure": {"cell": {"a": 5.025, "c": 33.491}, "sites": [["Ba", "6a", 0, 0, 0.25], ["Mg", "6b", 0, 0, 0], ["C", "12c", 0, 0, 0.1306], ["O", "36f", 0.0418, 0.482, 0.2962]], "relaxed_in": "r²SCAN", "starting_structure": "a calculated one from the Materials Project"}, "values": {"host_band_gap_eV": 6.28, "stable_charges": [1, -1, -2, -3], "further_charges_may_be_stable": true, "transition_levels": [{"charges": "+1/-1", "above_valence_band_eV": 4.7, "below_conduction_band_eV": 1.58}, {"charges": "-1/-2", "above_valence_band_eV": 5.56, "below_conduction_band_eV": 0.72}, {"charges": "-2/-3", "above_valence_band_eV": 5.64, "below_conduction_band_eV": 0.64}]}, "ground_state": {"method": "r²SCAN", "program": "our DFT code", "energy_above_hull_meV_per_atom": 1, "magnetic_order": "none"}, "notes_on_the_results": {"notes": ["VASP then ran HSE06 on five of the defect's structures and on the perfect cell, with the atoms held. Those are the states that were stable in r²SCAN or might become so, and the hybrid hasn't tested any other charge. The valence-band top is the perfect cell's highest level, moved by r²SCAN's step from its k-point to the true top, and the gap of 6.3 eV is HSE06's by our DFT code.", "As the Fermi level rises through the gap, the defect's charge goes from +1 to −1, then −2, then −3. (+1/−1) lies 4.70 eV above the valence-band top and 1.58 eV below the conduction-band bottom. It takes more than one electron at once, but there the charge 0 lies 0.07 eV higher, so near that a negative U isn't shown. (−1/−2) lies 5.56 eV above the valence-band top and 0.72 eV below the conduction-band bottom. (−2/−3) lies 5.64 eV above the valence-band top and 0.64 eV below the conduction-band bottom.", "Counting from the valence-band top, the study from r²SCAN's energies, in the same gap, has (+1/0) at 4.62 eV; (0/−1) at 4.71 eV; (−1/−2) at 5.40 eV; (−2/−3) at 5.57 eV.", "At a charge of +1, it has 9 O at 2.46 to 3.32 Å and 6 C at 2.99 to 3.30 Å, where Ba had 12 O at 2.79 to 3.12 Å and 6 C at 3.30 Å (of which 3 O are now 3.33 to 3.38 Å away). At a charge of −1, it has 6 O at 2.36 to 2.58 Å and 4 C at 2.42 to 2.89 Å, where Ba had 12 O at 2.79 to 3.12 Å and 6 C at 3.30 Å (of which 3 C are now 3.90 to 3.94 Å away and 6 O are now 3.60 to 3.77 Å away), and lies 1.1 Å off the site. At a charge of −2, with one unpaired electron and 59% of the atoms' spin on one C, it has 6 O at 2.27 to 3.03 Å and 4 C at 2.47 to 3.09 Å, where Ba had 12 O at 2.79 to 3.12 Å and 6 C at 3.30 Å (of which 3 C are now 3.80 to 4.05 Å away and 6 O are now 3.48 to 4.02 Å away), and lies 1.1 Å off the site. At a charge of −3, it has 5 O at 2.21 to 2.56 Å and 4 C at 2.51 to 3.26 Å, where Ba had 12 O at 2.79 to 3.12 Å and 6 C at 3.30 Å (of which 3 C are now 3.72 to 4.15 Å away and 7 O are now 3.24 to 4.16 Å away), and lies 1.1 Å off the site.", "This Tb has its usual valence at a charge of +1, so at −1, −2 and −3 the last electrons may be trapped on the host's atoms beside it. Only the nearest neighbours are listed, so longer bonds may be left out.", "The charge −2 is stable by only 0.04 eV, which is within this method's error, so it may not be stable at all. In the study in r²SCAN, the last electron at a charge of −2 and −3 is bound hardly more deeply, if at all, than one that traps itself in the perfect crystal, which gains 1.67 eV with its self-interaction avoided. So it may belong or pass to the host, and those charges may not be stable. HSE06 often makes so wide a gap too narrow, by a few tenths of an eV or, in the widest, by over 2 eV, so levels may lie further from one edge or both than is given, and one just inside the true gap may be missed."]}, "run_times": {"this_property": ["Our DFT code, r²SCAN single point (20 atoms, 49 k-points): 8 s on 4 vCPUs (AMD EPYC).", "Our DFT code, HSE06 single point (20 atoms, 25 k-points): 23 s on 16 vCPUs (AMD EPYC).", "Our DFT code, r²SCAN single point with band energies (20 atoms, 100 k-points, bands at 4 k-points): 11 s on 4 vCPUs (AMD EPYC).", "Our DFT code, r²SCAN DFPT Γ-point phonons, permittivity and Born charges with their ground state (20 atoms, 49 k-points, further k-points of its own for the field's response): 29 s on 16 vCPUs (AMD EPYC).", "pydefect, finite-size charge corrections, 25 runs: 2 to 3 s each on 4 vCPUs, summing to 54 s.", "Its runs, timed or not, include those on the perfect crystal, and the semilocal search for the defect's structures."]}}